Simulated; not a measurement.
{"formula": "NaDySe2", "space_group": "R-3m", "property": "refractive index and optical absorption", "method": {"name": "r²SCAN+rVV10 by independent particles, moved to HSE06's gap, without excitons, local fields, phonons or spin–orbit coupling", "program": "our DFT code"}, "notes": ["The 4f electrons of Dy are held in the core, so every transition from or to them is missing, and the real crystal can absorb light below these onsets.", "The onsets share the error of HSE06's gap. In our tests on six semiconductors with 4f electrons in the core, HSE06's gap was narrower than the measured one, mostly an edge of absorption, by 0.35 eV on average and by up to 0.6.", "Coordinates of k are in the reciprocal axes of the conventional cell.", "The remaining notes are on the crystal's structure and ground state.", "Dy is calculated as trivalent, with its 4f electrons held in the core, so their moment and levels are left out. Its PAW file is pslibrary's, regenerated with an added f projector that was set by agreement with VASP.", "The gap in r²SCAN+rVV10 is usually too narrow, but the 4f levels that are left out, above all Pr's and Tb's, can really lie inside a wide gap, and make the real one narrower still."], "values": {"refractive_index_at_long_wavelengths": 2.36, "electronic_permittivity": 5.56, "refractive_index_at_589_nm": 2.51, "refractive_index_at_589_nm_by_polarisation": {"across c": 2.56, "along c": 2.39}, "birefringence_at_long_wavelengths": 0.13, "birefringence_at_589_nm": 0.175, "abbe_number": 12, "onset_of_direct_absorption_at_1_per_μm_eV": 3.66, "onset_above_band_gap_eV": 1.04, "onset_of_direct_absorption_at_10_per_μm_eV": 3.72, "direct_absorption_at_589_nm_per_μm": 0, "efficiency_of_an_ideal_solar_cell_0.5_μm_thick_by_direct_absorption_percent": 0.5}, "structure": {"cell": {"a": 4.103, "c": 20.584}, "sites": [["Na", "3a", 0, 0, 0], ["Dy", "3b", 0, 0, 0.5], ["Se", "6c", 0, 0, 0.2442]], "relaxed_in": "r²SCAN+rVV10", "starting_structure": "a calculated one from the Materials Project"}, "ground_state": {"method": "r²SCAN+rVV10", "program": "our DFT code", "energy_above_hull_meV_per_atom": 0, "magnetic_order_without_4f_moments": "none"}, "notes_on_the_results": {"notes": ["Every transition is moved up by 0.53 eV, which makes the least direct gap 3.66 eV, as in HSE06. The band gap in HSE06 is 2.62 eV, and without phonons nothing is absorbed between the two.", "The transition across r²SCAN+rVV10's least direct gap, at the zone-boundary point k = (0, 0.5, 1), is allowed: its Kane energy 2|p|²/m is 2.67 eV, as a mean over polarisations (4.0 across c and 0.00 along c). Another strong transition lies only 0.07 eV higher, and isn't counted.", "The polarisations' onsets lie close together: their spread, from where one reaches 1 per μm to where all do, is 0.03 eV.", "Up to 11 eV, the mean ε₂, smoothed, has peaks of 12 at 4.1 eV and 10 at 6.7 eV.", "Sunlight (AM1.5G) offers 4.9 mA/cm² above the band gap of 2.62 eV, of which a film 500 nm thick on a mirror, with no reflection at its front, absorbs 0.2 by direct transitions. With only the radiative loss of a perfect absorber with that gap, a film's efficiency would be 0.5%. With so indirect a gap a real film also absorbs with a phonon's help, as silicon does, and could be far more efficient."], "on_the_method": {"known_error": "We have no test with 4f electrons held in the core, and in our tests on 54 other crystals with direct gaps over 1.2 eV, it missed the refractive index measured below the gap by 3% on average."}}, "run_times": {"this_property": ["Our DFT code, HSE06 single point with band energies (4 atoms, 108 k-points, bands at 2 k-points): 23 s on 16 vCPUs (AMD EPYC).", "Our DFT code, r²SCAN+rVV10 single point with independent-particle optics, 2 runs (4 atoms, 196 k-points): 8 s (1 k-point for the optics, 14 empty bands) and 1.9 min (24 empty bands) on 4 vCPUs (AMD EPYC).", "Together these used 14 vCPU-minutes."]}}